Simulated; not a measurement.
{"formula": "Y2InSbO7", "space_group": "Imma", "property": "lattice thermal conductivity", "of": {"temperature_K": 600}, "method": {"name": "the phonons' Boltzmann equation with three-phonon, four-phonon and isotope scattering, and wave-like tunnelling between branches, on forces from r²SCAN", "program": "The DFT code, phono3py 4.13 and FourPhonon 1.3, with our own scripts for the force constants", "known_error": "In our tests near 300 K, some in PBEsol, crystals that were too anharmonic for this method or had imaginary modes came out at 0.3 to 4 times the measured value."}, "notes": ["The crystal is taken as perfectly ordered, and any mixing of its elements on one kind of site, as in a solid solution, would usually lower the conductivity, and greatly if their masses differ widely.", "An element's sites are numbered in the order in which the structure lists them.", "Wavevectors q are in the reciprocal axes of the conventional cell.", "The values leave out spin–orbit coupling.", "The remaining notes are on the crystal's structure and ground state.", "The gap in r²SCAN is typically 20 to 30% too narrow, by our tests."], "caution": "Some of these results are doubtful; see the notes after them.", "values": {"conductivity_W_per_m_K": null}, "structure": {"cell": {"a": 7.28, "b": 7.468, "c": 10.408}, "sites": [["Y", "4a", 0, 0, 0], ["Y", "4c", 0.25, 0.25, 0.25], ["In", "4d", 0.25, 0.25, 0.75], ["Sb", "4b", 0, 0, 0.5], ["O", "4e", 0, 0.25, 0.1298], ["O", "4e", 0, 0.25, 0.4342], ["O", "4e", 0, 0.25, 0.8564], ["O", "16j", 0.2011, 0.0229, 0.6252]], "relaxed_in": "r²SCAN", "starting_structure": "a guess, made by putting other elements into another crystal's structure, and relaxing or resizing it with learned potentials"}, "ground_state": {"method": "r²SCAN", "program": "dft", "energy_above_hull_meV_per_atom": 0, "magnetic_order": "none"}, "notes_on_the_results": {"notes": ["The conductivity isn't settled, since at 600 K the calculated widths of its phonons are on average 11.8% of their frequencies, and we trust this perturbation theory only up to 8%. The fitted force constants give no imaginary phonon.", "The solution itself came to 1.63 W/(m K), as a mean over directions. That and the figures below may be far off, and count as no values. In our tests, crystals that were too anharmonic mostly came out at 0.4 to 0.9 times their measured conductivities, but CuI at 4 times. The force constants were fitted to the forces in 64 randomly displaced supercells, with Born charges found by perturbation theory with r²SCAN.", "By direction, the solution came to 1.62 W/(m K) along a, 1.72 along b and 1.53 along c.", "The heat capacity is 3.00 MJ/(m³ K). In displacements as large as classical thermal motion's, the cubic forces are 20% of the harmonic ones. The strongest bonds set that figure, which says little of a loosely held atom. Over all the modes, most of which carry little heat, the phonons' widths are on average 11.8% of their frequencies. Four-phonon collisions make 23% of the scattering of those that carry the heat.", "Half of the heat is carried by phonons below 70 cm⁻¹, and nine tenths below 474, in a spectrum that reaches 812. Half is carried by free paths of over 5.5 nm, in modes that hold 0.47% of the heat capacity. Half is carried by phonons that are faster than 3.5 km/s, and half by those that live longer than 1.2 ps. These medians follow whichever modes still carry the heat, so more scattering can raise them.", "By frequency, in steps of 100 cm⁻¹ from zero, the shares of the heat are 66, 14, 5, 3, 2, 2 and 5%, with 2% above 700. By branch, counted from the lowest at each wavevector, the first 6 carry 9, 42, 6, 8, 2 and 1%, and the other 60 together 33%.", "These are the 8 modes with the largest shares of the heat on this mesh of 250 wavevectors, each with its number of equivalent wavevectors, its frequency, speed and lifetime, and their joint share: branch 2 at q = (1/5, 0, 0), ×2, 37 cm⁻¹, 3.9 km/s, 23 ps, 9.7%; branch 2 at q = (0, 1/5, 1/5), ×4, 43 cm⁻¹, 3.6 km/s, 15 ps, 8.2%; branch 2 at q = (1/5, 0, 1/5), ×4, 44 cm⁻¹, 3.7 km/s, 11 ps, 6.4%; branch 2 at q = (0, 0, 1/5), ×2, 25 cm⁻¹, 3.9 km/s, 14 ps, 3.6%; branch 2 at q = (0, 1/5, 0), ×2, 35 cm⁻¹, 3.6 km/s, 7.5 ps, 2.7%; branch 2 at q = (1/5, 1/5, 1/5), ×8, 54 cm⁻¹, 3.4 km/s, 2.4 ps, 2.2%; branch 4 at q = (0, 1/5, 1/5), ×4, 78 cm⁻¹, 6.8 km/s, 1.1 ps, 2.1%; branch 1 at q = (1/5, 0, 1/5), ×4, 42 cm⁻¹, 3.5 km/s, 3.8 ps, 2.1%. The modes nearest Γ also stand for the longer waves that the mesh misses, so their shares, and those of the lowest frequencies, depend on the mesh. The four-phonon rates are sampled at random, so the lifetime and share of a mode that is scattered mostly that way can be far off.", "It would be 31% higher without four-phonon scattering, the same with one isotope of each element, and the same by relaxation times. Tunnelling between modes gives 46% of it, or 0.75 W/(m K), which is left out of the shares of the heat above. Our own correction for the longest sound waves, which phono3py's mesh samples poorly, gives 10% of the conductivity. In grains of 100 nm, whose walls scatter every phonon, it is 1.48 W/(m K), or 91% as much. That includes 0.75 W/(m K) of tunnelling, which was calculated again with the walls' scattering added to the modes' widths. Of the heat in those grains, tunnelling aside, half is carried below 78 cm⁻¹ and nine tenths below 545, and the lowest three branches carry 49%. With tunnelling, the conductivity within such a grain is 1.41 W/(m K) along a, 1.62 along b and 1.42 along c. Tunnelling isn't calculated again for the mean values without four-phonon scattering and with one isotope of each element, but is held at 0.75 W/(m K).", "By the fitted force constants, the lowest optical mode at Γ is 48 cm⁻¹, with 94% of its kinetic energy on Y (84% on Y2); and the lowest mode of the waves that double the cell, at the zone-boundary point q = (0, 0, 1), is 22 cm⁻¹, with 70% of its kinetic energy on Y (70% on Y2) and 21% on O (13% on O2). Under 40 cm⁻¹ the fit can be off by tens of cm⁻¹, and can hide a weak instability. A mode can be low because its atoms are heavy, so these shares needn't show which atom is held most loosely.", "At 600 K its phonons are strongly damped. Heat then also shifts their frequencies, which is left out, and can change the value by a third or more.", "A separate calculation of its harmonic spectrum, by frozen waves, found no imaginary mode at its own wavevectors."]}, "run_times": {"this_property": ["Drawing of randomly displaced supercells: 2 s on 4 vCPUs (AMD EPYC).", "r²SCAN single point, 42 runs: from 8 s (88 atoms, 4 k-points) to 29 s (110 atoms, 2×2×2 k-mesh) on 16 vCPUs (AMD EPYC), summing to 9.6 min.", "r²SCAN single point, 26 runs: from 17 s (66 atoms, 4 k-points) to 32 s (88 atoms, 2 k-points) on 4 vCPUs, summing to 11 min.", "r²SCAN DFPT permittivity and Born charges with their ground state (22 atoms, 45 k-points, further k-points of its own for the field's response): 20 s on 16 vCPUs (AMD EPYC).", "phono3py and FourPhonon, phonon Boltzmann transport with three-phonon scattering and randomly sampled four-phonon processes, after a fit of force constants to given forces (22 atoms, 250 three-phonon q-points): 7.6 min on 16 vCPUs (AMD EPYC).", "Together these used 5.4 vCPU-hours."]}}